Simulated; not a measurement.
{"formula": "K2Mn(SeO3)2", "space_group": "R-3m", "property": "band gap", "method": {"name": "HSE06, without phonons or spin–orbit coupling", "program": "dft", "known_error": "We have no test on such salts of divalent manganese, and in our tests on ten ionic halides without moments, to which it gave 4 to 6 eV, HSE06 was 1.1 to 2.6 eV narrower than the measured band gap."}, "notes": ["Whether the gap is direct is judged in the zone of the magnetic cell, which is twice as large as the crystal's primitive cell and folds its bands.", "Excitations within a partly filled d shell can absorb light far below this gap.", "The remaining notes are on the crystal's structure and ground state.", "r²SCAN+U can choose the wrong magnetic order, or give one to a crystal that really has none."], "values": {"band_gap_eV": 4.77, "gap_type": "indirect", "least_direct_gap_eV": 4.95, "sizes_of_the_largest_moments_within_atomic_spheres_μB": {"Mn": 4.32}}, "structure": {"cell": {"a": 5.619, "c": 18.651}, "sites": [["K", "6c", 0, 0, 0.1951], ["Mn", "3a", 0, 0, 0], ["Se", "6c", 0, 0, 0.3721], ["O", "18h", 0.1588, 0.8412, 0.59]], "relaxed_in": "r²SCAN+U (U = 1.7 eV on Mn)", "starting_structure": "a measured one from the Crystallography Open Database"}, "ground_state": {"method": "r²SCAN+U", "program": "dft", "energy_above_hull_meV_per_atom": 0, "band_gap_eV": 3.77, "magnetic_order": "antiferromagnetic"}, "run_times": {"this_property": ["HSE06 single point with band energies (22 atoms, 18 k-points, bands at 11 k-points, spin-polarised): 71 s on 16 vCPUs (AMD EPYC)."]}}